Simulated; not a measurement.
{"material": "amorphous SiO₂/largely crystalline HfO₂ with an oxide layer of 50% Hg and 50% La", "family": "dipole layers between amorphous silica and largely crystalline hafnia", "design": {"dopant": "La", "codopant": "Hg", "share": 50}, "added_cations_1e14_per_cm2": {"Hg": 3.63, "La": 3.63}, "method": "Learned potentials made this structure. NEP89 quenched the two films, and PET-MAD relaxed them, and then, with every mass set to 25 u, melted the middle of the stack at 5000 K, held it at 3200 K for 4.5 ps, cooled it to 1400 K in 9 ps and then to 100 K, and relaxed it. r²SCAN at 500 eV (PAW, Γ point, dipole correction) then relaxed it for up to 12 steps, towards 0.12 eV/Å. Atoms tagged 0 stayed where the potentials put them, and those tagged 2 moved as one body. The undoped stacks' and crystalline oxides' values were calculated beforehand in the DFT code, with the same PAW files. A threshold shift is the vacuum step of a blank, which is the same stack with a layer of HfO₂, less this stack's.", "check_against_measurements": "This method missed its check: for six elements, differences between mean shifts were 0.32 V off, where 0.25 was allowed and predicting no change gives 0.44. That supports a large change's direction, and not its size. The other quantities are unchecked. No measured shift was compared for Hg.", "limits": "There is no silicon channel, gate metal or fixed charge, and the layer was put at the interface by hand. The potentials have no explicit long-range electrostatics. PET-MAD's energies favour large dipoles more than r²SCAN's do, so it probably exaggerates differences between layers. The slab's free faces can set its gap. The melt's height is fixed by an assumed volume for each oxide, which the added thickness mostly repeats.", "note": "This is one small glass. Its step scatters from glass to glass by 0.6 to 1.2 V, depending on the layer, so only the mean of many is a prediction. A state's shares are as the DFT code divides it among the atoms, and another division would give other shares.", "zero_of_the_shifts": "The blank only adds HfO₂ to HfO₂, which should shift nothing, yet its vacuum step lies 0.26 ± 0.05 V from that of the stack with no layer, for an unknown cause. So the zero of these shifts is unsure by about that much, and those from the blank were mostly more negative than the measured ones.", "r2SCAN": {"vacuum_step_hafnia_less_silica_eV": -1.515, "slab_gap_eV": 0.774, "highest_filled_state_shares": {"Si": 0.01, "O": 0.65, "Hf": 0.03, "La": 0.01, "Hg": 0.31}, "lowest_empty_state_shares": {"Si": 0.0, "O": 0.72, "Hf": 0.03, "La": 0.01, "Hg": 0.24}, "threshold_shift_V": -0.086, "largest_force_left_eV_per_angstrom": 0.318, "dopants": {"Hg": {"effective_coordination_number": 2.52, "oxygen_bond_angstrom": 2.141, "share_of_its_oxygens_on_Si": 0.3, "share_of_its_oxygens_on_Hf": 0.6}, "La": {"effective_coordination_number": 5.8, "oxygen_bond_angstrom": 2.427, "share_of_its_oxygens_on_Si": 0.29, "share_of_its_oxygens_on_Hf": 0.76}}, "Si_O_Si_bridges": 43, "oxygens_on_one_Si": 10, "O_O_bonds": 0}, "structure_from_the_learned_potentials": {"cell_angstrom": [10.5, 10.5, 29.0], "elements": "Si Si Si Si O Si O O O O O O O O Si O Si O O O O Si Si O Si O Si Si O Si O Si O O Si O O Si Si O Si O O O Si O Si O O O O O O O O Si O O O Si O O O O O O Si O O O Si O O O O Hf Hf Hf O O Hf O Hf O Hf O O Hf O O Hf Hf O O Hf Hf O O Hf Hf O O O O Hf O O Hf O Hf O O Hf O O O O O O O Hf O O O O Hf Hf O O O O O Hf Hf O O O O O O O O Hf Hf La O La O O Hg O O Hg La O O Hg Hg O La O O", "tags": "101101010100101010011001100100000010100100011100110111110010110101011110122222222111122111122121111111221112212121212212111211212211122212122222111111111111111111", "positions_angstrom": [[5.939, 8.39, 12.649], [0.029, 0.477, 6.088], [7.187, 2.785, 10.853], [1.853, 0.61, 9.746], [0.359, 4.674, 5.448], [5.52, 10.214, 15.074], [9.82, 3.483, 7.47], [7.332, 1.165, 11.165], [0.684, 6.24, 7.658], [6.857, 9.001, 11.436], [0.181, 1.954, 5.436], [3.672, 9.9, 7.74], [0.187, 6.476, 10.37], [10.15, 7.222, 5.459], [4.687, 3.845, 9.387], [7.643, 7.976, 5.537], [10.486, 5.661, 8.997], [6.54, 6.491, 7.335], [8.519, 3.264, 5.168], [5.737, 10.35, 9.491], [2.083, 6.831, 12.055], [5.299, 6.483, 8.347], [2.772, 0.63, 7.138], [5.705, 2.878, 10.156], [7.081, 10.246, 10.416], [7.267, 3.893, 7.39], [9.726, 9.904, 8.608], [2.928, 5.666, 15.309], [4.418, 3.445, 7.839], [9.18, 8.419, 5.964], [9.658, 9.838, 5.288], [4.358, 3.107, 6.268], [4.987, 6.878, 5.256], [2.139, 1.494, 8.366], [1.692, 3.524, 10.431], [1.559, 10.446, 6.296], [4.525, 7.784, 12.098], [0.732, 6.16, 6.028], [6.57, 6.749, 5.747], [4.928, 7.962, 9.059], [3.713, 6.039, 5.919], [9.44, 8.628, 7.583], [3.912, 6.239, 7.523], [7.419, 3.666, 12.149], [4.381, 9.514, 9.156], [2.57, 9.16, 13.296], [8.556, 4.02, 8.345], [9.779, 0.637, 7.532], [5.512, 9.696, 13.536], [10.149, 6.019, 12.976], [2.232, 6.563, 5.526], [1.498, 1.896, 10.717], [5.389, 5.327, 9.454], [5.27, 1.304, 15.216], [8.292, 3.146, 9.671], [0.745, 5.958, 11.837], [7.074, 5.351, 5.097], [8.817, 5.601, 8.668], [2.215, 0.991, 15.43], [9.993, 3.36, 5.859], [0.743, 4.219, 9.306], [3.15, 10.147, 10.13], [3.708, 4.437, 5.571], [0.591, 10.073, 9.501], [3.584, 1.677, 6.18], [1.246, 4.363, 11.753], [7.146, 3.866, 5.765], [3.249, 3.813, 10.118], [3.356, 6.977, 14.383], [8.434, 9.947, 9.569], [3.115, 7.706, 12.908], [5.812, 2.971, 5.535], [5.943, 3.256, 18.09], [0.719, 6.724, 23.85], [7.722, 6.724, 23.843], [4.222, 0.105, 22.373], [5.971, 2.77, 23.473], [7.722, 0.107, 22.375], [5.972, 4.24, 22.081], [9.474, 6.769, 21.888], [9.471, 2.769, 23.48], [7.618, 0.5, 20.116], [2.16, 9.56, 15.196], [2.425, 0.574, 18.139], [0.734, 9.77, 18.522], [5.973, 6.768, 21.888], [9.472, 4.24, 22.089], [4.304, 4.538, 18.367], [4.118, 7.976, 19.912], [0.874, 8.143, 19.747], [6.062, 7.091, 19.759], [7.722, 5.355, 22.37], [7.718, 3.917, 23.901], [7.84, 5.614, 20.067], [0.722, 5.357, 22.376], [9.375, 1.919, 19.7], [4.079, 2.987, 19.813], [5.984, 5.76, 18.263], [10.433, 7.377, 16.358], [3.814, 1.461, 16.601], [4.289, 5.549, 20.258], [1.73, 8.661, 17.067], [2.468, 1.521, 21.891], [2.47, 9.493, 22.089], [2.51, 1.708, 19.856], [3.092, 3.139, 17.341], [4.168, 9.62, 15.873], [0.72, 0.107, 22.376], [5.973, 1.517, 21.89], [7.651, 4.381, 18.222], [2.468, 6.771, 21.892], [8.724, 7.144, 15.385], [4.222, 5.356, 22.372], [1.385, 5.931, 15.892], [4.223, 6.722, 23.846], [5.358, 0.791, 17.991], [9.471, 9.492, 22.084], [4.222, 3.915, 23.899], [4.217, 0.477, 20.344], [5.972, 9.489, 22.084], [5.858, 1.853, 19.713], [7.824, 8.134, 19.858], [9.627, 5.909, 17.922], [0.721, 1.475, 23.851], [7.63, 2.976, 19.911], [9.514, 6.974, 19.677], [2.471, 2.769, 23.476], [0.813, 2.805, 19.651], [7.72, 9.166, 23.901], [0.718, 9.167, 23.902], [0.647, 5.656, 20.302], [9.67, 8.464, 17.916], [2.428, 6.817, 19.871], [2.47, 8.02, 23.477], [4.222, 9.164, 23.9], [0.722, 3.917, 23.903], [2.508, 5.578, 18.373], [7.722, 1.474, 23.85], [9.706, 0.558, 18.238], [4.221, 1.473, 23.845], [2.472, 4.242, 22.087], [9.471, 1.52, 21.894], [5.972, 8.018, 23.473], [9.47, 8.018, 23.474], [7.636, 9.825, 18.041], [9.626, 3.042, 14.222], [8.27, 5.033, 13.856], [0.847, 0.303, 20.296], [5.998, 8.201, 18.0], [8.643, 9.02, 14.11], [2.888, 4.281, 14.457], [6.722, 7.276, 13.51], [9.055, 1.052, 13.761], [6.206, 6.886, 16.052], [7.451, 4.905, 16.198], [0.304, 8.832, 15.019], [4.089, 9.424, 18.391], [1.069, 3.486, 14.243], [4.158, 5.581, 16.363], [0.777, 4.153, 17.742], [6.825, 9.563, 15.77], [9.237, 3.147, 18.007]]}, "structure_after_r2SCAN": {"cell_angstrom": [10.5, 10.5, 29.0], "elements": "Si Si Si Si O Si O O O O O O O O Si O Si O O O O Si Si O Si O Si Si O Si O Si O O Si O O Si Si O Si O O O Si O Si O O O O O O O O Si O O O Si O O O O O O Si O O O Si O O O O Hf Hf Hf O O Hf O Hf O Hf O O Hf O O Hf Hf O O Hf Hf O O Hf Hf O O O O Hf O O Hf O Hf O O Hf O O O O O O O Hf O O O O Hf Hf O O O O O Hf Hf O O O O O O O O Hf Hf La O La O O Hg O O Hg La O O Hg Hg O La O O", "tags": "101101010100101010011001100100000010100100011100110111110010110101011110122222222111122111122121111111221112212121212212111211212211122212122222111111111111111111", "positions_angstrom": [[6.035, 8.455, 12.67], [0.029, 0.477, 6.088], [7.165, 2.786, 10.816], [1.848, 0.629, 9.75], [0.359, 4.674, 5.448], [5.746, 10.428, 15.094], [9.82, 3.483, 7.47], [7.334, 1.183, 11.154], [0.684, 6.24, 7.658], [6.933, 9.044, 11.453], [0.181, 1.954, 5.436], [3.672, 9.9, 7.74], [0.221, 6.503, 10.363], [10.15, 7.222, 5.459], [4.682, 3.854, 9.376], [7.643, 7.976, 5.537], [10.486, 5.673, 8.997], [6.54, 6.491, 7.335], [8.519, 3.264, 5.168], [5.729, 10.345, 9.504], [2.154, 6.916, 12.036], [5.299, 6.483, 8.347], [2.772, 0.63, 7.138], [5.685, 2.867, 10.14], [7.088, 10.266, 10.399], [7.267, 3.893, 7.39], [9.726, 9.904, 8.608], [3.181, 5.649, 15.363], [4.418, 3.445, 7.839], [9.18, 8.419, 5.964], [9.658, 9.838, 5.288], [4.358, 3.107, 6.268], [4.987, 6.878, 5.256], [2.139, 1.494, 8.366], [1.697, 3.554, 10.446], [1.559, 10.446, 6.296], [4.634, 7.875, 12.073], [0.732, 6.16, 6.028], [6.57, 6.749, 5.747], [4.92, 7.96, 9.062], [3.713, 6.039, 5.919], [9.44, 8.628, 7.583], [3.912, 6.239, 7.523], [7.374, 3.686, 12.108], [4.37, 9.51, 9.161], [2.786, 9.032, 13.537], [8.556, 4.02, 8.345], [9.779, 0.637, 7.532], [5.651, 9.735, 13.626], [10.237, 6.153, 12.988], [2.232, 6.563, 5.526], [1.503, 1.923, 10.727], [5.396, 5.326, 9.455], [5.504, 1.534, 15.18], [8.291, 3.149, 9.672], [0.815, 6.031, 11.824], [7.074, 5.351, 5.097], [8.817, 5.601, 8.668], [2.398, 1.211, 15.465], [9.993, 3.36, 5.859], [0.707, 4.222, 9.346], [3.143, 10.16, 10.137], [3.708, 4.437, 5.571], [0.58, 10.095, 9.516], [3.584, 1.677, 6.18], [1.325, 4.438, 11.775], [7.146, 3.866, 5.765], [3.246, 3.835, 10.109], [3.702, 6.676, 14.203], [8.429, 9.964, 9.55], [3.278, 7.632, 12.927], [5.812, 2.971, 5.535], [6.334, 3.545, 18.051], [1.11, 7.098, 23.798], [8.114, 7.098, 23.791], [4.614, 0.479, 22.321], [6.363, 3.143, 23.421], [8.113, 0.481, 22.322], [6.363, 4.614, 22.028], [9.865, 7.142, 21.836], [9.862, 3.143, 23.428], [7.999, 0.861, 19.985], [2.39, 9.737, 15.319], [2.889, 0.718, 18.162], [1.165, 10.037, 18.518], [6.364, 7.142, 21.835], [9.864, 4.614, 22.037], [4.674, 4.804, 18.399], [4.49, 8.357, 19.905], [1.23, 8.502, 19.822], [6.475, 7.321, 19.744], [8.114, 5.729, 22.318], [8.109, 4.291, 23.848], [8.173, 5.997, 20.075], [1.113, 5.731, 22.324], [9.79, 2.201, 19.636], [4.571, 3.333, 19.965], [6.386, 6.06, 18.189], [10.676, 7.615, 16.321], [3.988, 1.674, 16.523], [4.68, 5.965, 20.185], [2.076, 8.774, 17.119], [2.86, 1.894, 21.838], [2.862, 9.867, 22.037], [2.871, 2.132, 19.707], [3.368, 3.214, 17.739], [4.408, 9.968, 15.989], [1.111, 0.481, 22.324], [6.365, 1.891, 21.838], [8.091, 4.71, 18.075], [2.859, 7.145, 21.84], [8.918, 7.464, 15.426], [4.613, 5.73, 22.32], [1.676, 6.175, 15.864], [4.615, 7.096, 23.794], [5.792, 1.089, 17.997], [9.862, 9.865, 22.032], [4.614, 4.288, 23.846], [4.567, 0.815, 20.241], [6.364, 9.863, 22.031], [6.395, 2.317, 19.726], [8.135, 8.494, 19.709], [9.859, 6.148, 17.919], [1.112, 1.848, 23.799], [8.099, 3.383, 19.889], [9.851, 7.306, 19.658], [2.863, 3.143, 23.424], [1.153, 3.167, 19.63], [8.111, 9.54, 23.849], [1.11, 9.541, 23.849], [1.024, 6.004, 20.207], [10.062, 8.689, 17.949], [2.731, 7.141, 19.809], [2.862, 8.393, 23.425], [4.614, 9.538, 23.848], [1.113, 4.291, 23.851], [2.897, 5.853, 18.358], [8.113, 1.848, 23.798], [10.139, 0.814, 18.171], [4.612, 1.846, 23.793], [2.863, 4.616, 22.035], [9.862, 1.894, 21.842], [6.363, 8.392, 23.421], [9.862, 8.392, 23.422], [8.138, 10.096, 17.886], [9.755, 3.107, 13.77], [8.342, 5.027, 13.676], [1.235, 0.7, 20.227], [6.12, 8.516, 17.979], [8.918, 9.082, 13.862], [2.962, 4.071, 14.944], [6.808, 7.302, 13.506], [9.267, 1.076, 13.37], [6.481, 7.102, 15.925], [7.757, 5.11, 16.1], [0.488, 9.201, 15.183], [5.049, 9.945, 18.877], [1.152, 3.48, 14.263], [4.467, 5.61, 16.368], [1.127, 4.468, 17.722], [7.073, 9.823, 15.779], [9.598, 3.379, 17.896]]}, "run_times": ["melt and quench of 2 cells with the learned potential PET-MAD, 64 runs (162 atoms): 2,483 to 5,645 s each on 4 vCPUs (AMD EPYC, Intel Xeon).", "r²SCAN relaxation, 117 runs (162 atoms): 129 to 1,489 s each on 16 vCPUs (AMD EPYC, Intel Xeon).", "HSE06 single point, 3 runs (162 atoms): 426 to 849 s each on 16 vCPUs (AMD EPYC, Intel Xeon)."]}